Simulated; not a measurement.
{"formula": "Ba4ZnIr3O12", "space_group": "R-3m", "property": "magnetic moments under pressure", "method": {"name": "r²SCAN, from cells of slightly less and more volume with the shape and atoms relaxed, at 0 K", "program": "dft", "known_error": "In our tests of r²SCAN on three strongly magnetic metals, the net moment's fall with pressure was within 12% of the measured one in two of them, but three times too small in YFe₂, and in 29 crystals whose d ln m/d ln V was 1 or more, another meta-GGA found no magnetic order in half, and typically differed by a factor of two in the rest."}, "notes": ["The values leave out spin–orbit coupling.", "The remaining notes are on the crystal's structure and ground state.", "Without a U, r²SCAN can turn an insulating oxide or halide with moments into a metal.", "The magnetic orders were compared without spin–orbit coupling, which is strong on Ir, and can change which is lowest.", "r²SCAN can give a metal moments that are too large, or that the real one lacks, and can choose the wrong order."], "caution": "Some of these results are doubtful; see the notes after them.", "structure": {"cell": {"a": 5.776, "c": 28.892}, "sites": [["Ba", "6c", 0, 0, 0.1235], ["Ba", "6c", 0, 0, 0.291], ["Zn", "3a", 0, 0, 0], ["Ir", "3b", 0, 0, 0.5], ["Ir", "6c", 0, 0, 0.4114], ["O", "18h", 0.1568, 0.8432, 0.456], ["O", "18h", 0.1619, 0.8381, 0.6254]], "relaxed_in": "r²SCAN", "starting_structure": "a guess, made by putting other elements into another crystal's structure, and relaxing or resizing it with learned potentials"}, "values": {"log_moment_slope_with_log_volume": 1.42, "hydrostatic_bulk_modulus_GPa": 110}, "ground_state": {"method": "r²SCAN", "program": "dft", "energy_above_hull_meV_per_atom": 2, "magnetic_order": "antiferromagnetic"}, "notes_on_the_results": {"notes": ["With 2% less and more volume (steps of 0.02 in ln V), and the shape and atoms relaxed, in the same magnetic order, the pressure changes by +2.33 and −2.06 GPa, which is a bulk modulus of 110 GPa. Each 1% of volume changes a by 0.33% and c by 0.33%.", "The integral of the spin density's size, which is 0.18 μB per atom, changes by −2.69% when squeezed and by +2.99% when stretched, so d ln m/d ln V is 1.42.", "Its elastic constants didn't settle whether the structure is mechanically stable, and these results are for it with its symmetry kept.", "The remaining notes are on the crystal's structure and ground state.", "The Ir ions lie on a symmetry axis and, by a rough count from the net moment, may have their d level partly filled. Uniform strains that split it led to no clearly lower state, but no run started from a Jahn–Teller distortion that alternates from ion to ion. So r²SCAN could have missed a gap that needs such a distortion, or an order of the orbitals or charges."]}, "run_times": {"this_property": ["r²SCAN relaxation in a fixed cell, 7 runs (20 atoms, 392 k-points, spin-polarised): from 40 s (2 steps) to 2.1 min (5 steps) on 16 vCPUs, summing to 8.1 min."]}}